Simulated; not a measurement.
{"formula": "CaTiO3", "space_group": "R-3", "property": "band gap", "method": {"name": "HSE06, without phonons or spin–orbit coupling, but for the values that name the coupling", "program": "dft"}, "notes": ["Coordinates of k are in the reciprocal axes of the conventional cell."], "values": {"band_gap_eV": 5.43, "gap_type": "direct", "valence_top_at": "zone-boundary point k = (0, 0.5, 1)", "conduction_bottom_at": "zone-boundary point k = (0, 0.5, 1)", "least_direct_gap_eV": 5.43, "band_gap_with_spin_orbit_eV": 5.43}, "measured": ["Measured on CaTiO3 (Pnma): band gap 3.5 eV (approximate value).", "Measured on CaTiO3 (perovskite, Pnma): band gap 3.56 eV.", "Measured on CaTiO3 (orthorhombic perovskite, Pnma): smallest direct gap 3.5 eV (Gamma-Gamma, approximate)."], "structure": {"cell": {"a": 5.285, "c": 15.009}, "sites": [["Ca", "6c", 0, 0, 0.1369], ["Ti", "6c", 0, 0, 0.3504], ["O", "18f", 0.0099, 0.3986, 0.9252]], "relaxed_in": "r²SCAN", "starting_structure": "a calculated one from the Materials Project"}, "ground_state": {"method": "r²SCAN", "program": "dft", "energy_above_hull_meV_per_atom": 49, "band_gap_eV": 4.15, "magnetic_order": "none"}, "notes_on_the_results": {"notes": ["The valence bands are as high at a point near k = (0.01, 0.41, 0.82), to within 0.01 eV.", "Spin–orbit coupling doesn't change the gap in r²SCAN on this structure, and so is taken not to change HSE06's.", "The remaining notes are on the crystal's structure and ground state.", "The crystal lies 49 meV per atom above another structure of this formula, a measured one (COD 1567488) in space group Pnma."], "on_the_method": {"known_error": "In our tests on 35 oxides of early transition metals to which it gave over 4 eV, HSE06's gap was always wider than the measured one, mostly an edge of absorption, by 1.0 eV on average."}}, "run_times": {"this_property": ["HSE06 single point with band energies (10 atoms, 50 k-points, bands at 3 k-points): 12 s on 16 vCPUs (AMD EPYC).", "r²SCAN+SOC single point with band energies (10 atoms, 98 k-points, with a search for the band edges over many further k-points): 8 s on 16 vCPUs (AMD EPYC).", "Together these used 5.3 vCPU-minutes.", "Of these, the runs added for a study of the band edges with spin–orbit coupling (methods run: r²SCAN+SOC) used 2.1 vCPU-minutes.", "A calculation may also rest on runs that weren't added for it."]}}